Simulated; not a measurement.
{"formula": "V3Ni20B6", "space_group": "Fm-3m", "property": "vacancy", "of": {"defect": "B vacancy", "charge": 0}, "method": {"name": "r²SCAN supercell, relaxed in a fixed cell", "program": "dft", "known_error": "In 25 pure metals the vacancy's energy was 0.3 eV from the measured one on average and up to 1.1 eV off; no alloy or metallic compound was checked, and of magnetic compounds only two oxides, whose O vacancies were 0.3 and 0.9 eV too high."}, "caution": "The crystal's structure or ground state is in some doubt; see the notes after the results.", "values": {"formation_energy_with_its_atom_put_in_its_element_eV": null, "element_as": null, "change_of_net_moment_muB": null}, "structure": {"cell": {"a": 10.363}, "sites": [["V", "4a", 0, 0, 0], ["V", "8c", 0.25, 0.25, 0.25], ["Ni", "32f", 0.3814, 0.3814, 0.3814], ["Ni", "48h", 0, 0.1701, 0.1701], ["B", "24e", 0.2689, 0, 0]], "relaxed_in": "r²SCAN", "starting_structure": "a calculated one from the Materials Project"}, "ground_state": {"method": "r²SCAN", "program": "dft", "energy_above_hull_meV_per_atom": 0, "magnetic_order": "ferromagnetic", "kind_of_order_is_decided_in_this_method": false}, "notes_on_the_results": {"notes": ["Its energy isn't settled. It changes the moments of atoms over 5.2 Å away by up to 0.5 μB, so the supercell has left the crystal's magnetic state. In a supercell of 116 atoms that repeats every 10.4 Å, the calculation gave 1.71 eV for the vacancy, against α-rhombohedral B (space group R-3m). The cell's net moment changed by 0.77 μB. A lone vacancy's energy in this crystal may be very different, so nothing here counts as a value. A learned potential (PET-OMat) gave DFT its first guess.", "The remaining notes are on the crystal's structure and ground state.", "The magnetic order is undecided, since the lowest states are too close to rank with confidence. DFT often gives a metal weak moments that the real one lacks, so this one's may not be real."]}, "run_times": {"this_property": ["Choice of a supercell: 1 s on 16 vCPUs (AMD EPYC).", "The learned potential PET-OMat, relaxations of a supercell with a vacancy (115 atoms, 1 defect position): 52 s on 16 vCPUs (AMD EPYC).", "r²SCAN relaxation in a fixed cell, 2 runs (3×3×3 k-mesh, spin-polarised): 5.2 min (116 atoms, 5 steps) and 5.8 min (115 atoms, 4 steps) on 16 vCPUs (AMD EPYC).", "r²SCAN single point, 4 runs (spin-polarised): from 46 s (29 atoms, 8×8×8 k-mesh) to 13 min (115 atoms, 128 k-points) on 16 vCPUs (AMD EPYC), summing to 18 min.", "r²SCAN single point, 2 runs (29 atoms, 108 k-points, spin-polarised): 52 to 54 s each on 4 vCPUs (AMD EPYC).", "Together these used 8.2 vCPU-hours.", "Its runs, timed or not, include those on the perfect crystal, but not any shared ones behind its element's energy."]}}